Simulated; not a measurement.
{"formula": "Mo3Rh3Pt2", "space_group": "Pmmm", "property": "optical response and colour of a metal", "method": {"name": "r²SCAN", "program": "dft", "known_error": "In our tests on 21 metals, its reflectance near 633 nm missed the measured one by 4 percentage points in the median, but by 19 to 28 in copper, TiN and AuAl₂, and in an earlier test by 38 in VN."}, "notes": ["The spectrum is that of independent particles, without local fields or spin–orbit coupling. The free electrons' damping isn't calculated, but taken as 0.1 eV. The transitions between bands are smeared by 0.1 eV, and their lifetimes, which would smooth peaks and dips, are left out.", "A reflectance is a flat surface's at normal incidence, and the colour is that of its mirror reflection in daylight. They and ε are means over polarisations. The film is free-standing and has that mean ε, and the sunlight is AM1.5G. The sphere is far smaller than the wavelength, and a value for a range is a mean over photon energy.", "The lowest plasmon is taken as the first energy at which ε₁ rises through zero with an ε₂ under 2, or under 5 if that zero is sharp."], "values": {"unscreened_plasma_energy_of_free_electrons_eV": 4.48, "least_unscreened_plasma_energy_over_polarisations_eV": 4.25, "polarisation_of_plasmon_and_onset": "none, as they are those of the mean ε", "lowest_plasmon_eV": null, "interband_onset_eV": null, "reflectance_percent": {"450 nm": 68, "550 nm": 69, "633 nm": 69, "650 nm": 69}, "permittivity_at_633_nm": {"ε1": -9.7, "ε2": 45}, "interband_ε2": {"0.5 eV": 134, "0.75 eV": 118, "1 eV": 83, "1.25 eV": 61, "1.5 eV": 56, "2 eV": 44, "3 eV": 25, "5 eV": 7.9}, "plasmonic_quality_−ε1/ε2_at_633_nm": 0.22, "colour_CIELAB": {"L*": 86, "a*": 0, "b*": 1, "C*": 1}, "sunlight_absorbed_by_an_opaque_piece_percent": 29, "daylight_through_a_10_nm_film_percent": 9, "width_of_hyperbolic_range_eV": 0.0, "absorption_of_a_small_sphere_in_water_um2_per_um3": {"400 to 700 nm": 7.5, "700 to 1350 nm": 2.4}, "mean_interband_ε2_from_800_to_2500_nm": 87}, "structure": {"cell": {"a": 3.859, "b": 3.981, "c": 7.611}, "sites": [["Mo", "1a", 0, 0, 0], ["Mo", "2s", 0.5, 0, 0.2477], ["Rh", "1c", 0, 0, 0.5], ["Rh", "1f", 0.5, 0.5, 0], ["Rh", "1h", 0.5, 0.5, 0.5], ["Pt", "2r", 0, 0.5, 0.25]], "relaxed_in": "r²SCAN", "starting_structure": "a calculated one from the Alexandria database"}, "ground_state": {"method": "r²SCAN", "program": "dft", "energy_above_hull_meV_per_atom": 63, "magnetic_order": "none"}, "notes_on_the_results": {"notes": ["The free electrons' plasma energy is 4.48 eV (4.6 along a, 4.6 along b and 4.2 along c). The mean ε₁ first rises through zero at 9.65 eV, but with an ε₂ of 2.1 that is too damped to count as a plasmon. With such a loss a zero counts only if its width is under a fifth of its energy, and this one's width is 3.08 eV. The mean ε has no plasmon up to 24 eV.", "The mean ε₂ of the transitions between bands is already over 1 at 0.3 eV, the lowest energy that is looked at, so no onset is given.", "At 633 nm, depending on the polarisation, it reflects 71% along a, 65% along b and 71% along c, a contrast of 6 points.", "The absorption of a small sphere of it in water has no strong, clear peak between 0.5 and 5 eV, but rises to 50 μm² per μm³ by 5 eV. The sphere's plasmon needs ε₁ near −3.5 and a small ε₂.", "From 0.59 eV to 0.78 eV, ε₁ is negative for one polarisation and positive for another. But to count as hyperbolic it has to be larger in size than ε₂ in both, and no such range is 0.05 eV wide. Within that stretch it comes nearest at 0.72 eV, where ε is −11 + 128i along a, 11 + 115i along b and −3.8 + 127i along c."]}, "run_times": {"this_property": ["r²SCAN single point with independent-particle optics (8 atoms, 540 k-points, 270-point k-mesh for the optics, 145 bands, k·p interpolation between the k-points): 2.2 min on 4 vCPUs (AMD EPYC)."]}}